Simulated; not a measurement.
{"defect": "a regular Si atom, as a place where a carrier may trap itself", "place": "0.4 Å into the amorphous SiO₂ from interface 2, amorphous InGaZnO₄ over amorphous SiO₂", "stack": "amorphous SiO₂ on amorphous InGaZnO₄", "series": ["regular sites of one stack as traps, in a stack of amorphous SiO₂ on amorphous InGaZnO₄"], "model": "The clean cell has 245 atoms and is 11.0 × 11.0 Å in the plane. It repeats 14 Å of amorphous InGaZnO₄ and 12 Å of amorphous SiO₂, with no vacuum. The periodic stack has 14 Å of amorphous InGaZnO₄ and 12 Å of amorphous SiO₂, with two abrupt interfaces and no hydrogen. Both glasses were melted and quenched together, with walls to keep their cations from mixing, on the learned potential NEP89, and then annealed on the learned potential PET-MAD, while a restraint kept the layers from polarising along the normal. This one was chosen from 8 that r²SCAN relaxed, by their energies, gaps, built-in fields and odd coordinations. r²SCAN aged it by keeping whichever of 644 local disturbances lowered it, and relaxed its atoms and its period at a fixed area. The disorder of so small a cell leaves a built-in field of about 0.6 V/nm in the amorphous SiO₂, in r²SCAN. It is one model of many possible local structures.", "method": "Plane-wave PAW DFT in our DFT code, with waves that fade out about a cutoff of 510 eV and end at 561, the one k-point (¼, ¼, ¼) and 0.01 eV of Gaussian smearing. The meta-GGA r²SCAN and the screened hybrid HSE06 each relaxed all the atoms, at a fixed lattice. The learned potential PET-MAD, which knows no charge, relaxed 40 starts near this site and proposed 6 forms. Rough neutral single points, and then the relaxed states' orbitals, suggested which charges could be stable with the Fermi level between about -1.1 and 4.2 eV on HSE06's scale below. No charge past ±4 was tried, nor past ±2 in a cell that differs from the clean one only by an O atom or an added H. r²SCAN relaxed the likeliest forms, and some that were built by rule, with the charge 0 or −1. In each charge that it held, it also relaxed any new form among the lowest two that another learned potential found from those forms and 32 or more distortions. That search had two rounds, whose starts and forms are counted together, repeats included. The second had more and other distortions, and handed up to twice as many forms to r²SCAN. HSE06 relaxed the lowest of them and further starts, with the charge 0 or −1. Each charge's lowest state was then solved again, in every functional, with a free spin and a search for lower electronic states. A charge counts only if it stays at the defect. Its periodic images are removed by this study's own solution of Komsa and Pasquarello's model, with a Gaussian charge and a fitted dipole between layers of calculated permittivity, lined up at the far atoms. As a check, HSE06 relaxed each state again in a cell of twice the area, without that search. A layer's band edges are calculated apart, in the same functional on a k-mesh, and lined up by the potential at its inner atoms. They are the bulk material's, and lack a thin layer's confinement, though a monolayer's are those of the lone sheet. A crystal's have r²SCAN's shift from spin–orbit coupling, which nothing else has, and a glass's lie in the tails of its bands. No energy has vibrations or temperature.", "known_errors": "Against 10 measured levels of dangling bonds at Si and SiC under SiO₂, HSE06 was 0.58 eV off on average (28% of the gap). That failed our check, as it did no better between like cases than predicting no change. On Si its +1/0 levels were on average 0.31 eV too low (28%), and its 0/−1 levels 0.13 eV too high (12%). On SiC those of a C adatom over a second-layer C, which may not be the measured centre, were 2.01 eV too high (62%). Against 46 measured levels of main-group defects in bulk crystals, placed in the middle of such stacks' channels, HSE06 gave a value for 43, and was 0.13 eV off on average (7% of the gap). That missed our marks, but beat predicting no change between like cases. Against 24 measured levels of transition metals placed likewise, HSE06 was 0.18 eV off on average (13% of the gap). That passed our check. Against 9 measured levels in insulators, which are less surely assigned, HSE06 gave a value for 7, and was 0.54 eV off on average (8% of the insulator's calculated gap), mostly too low. That missed our marks, but beat predicting no change between like cases. Against 36 measured valence offsets at insulators, HSE06 was 0.73 eV off on average (36% of their size), mostly too low. That missed our marks, but beat predicting no change between like cases. HSE06's isotropic hyperfine couplings were a median of 22% from 9 measured ones. That missed our marks, but beat predicting no change between like cases. This stack's HSE06 barrier for holes from amorphous InGaZnO₄ into amorphous SiO₂, as a mean over its interfaces, is 0.81 eV (51%) under one laboratory's measurement. A 4×4 k-mesh moved r²SCAN's formation energies of seven defects by up to 0.03 eV (about 1%) in a stack on Si that is 12 Å wide, and a Si vacancy's by 0.18 eV (about 5%) in one of 11 Å. The search for forms had one round unless the method says two, and it can miss a lower one, above all in a glass. After one round, a harder search put some charge over 0.1 eV lower in r²SCAN in 18 of 70 random defects, by 0.55 eV on average (19% of those formation energies) and up to 1.3. After two, a third round did so in 8 of 50 others, by 0.47 eV on average (23% of those formation energies) and up to 1.0. A state with fewer than two unpaired electrons had our DFT code's light search for lower electronic states, and its standard one lowered none of 180 such states. In 139 defects, VASP's r²SCAN levels on the same structures differed by 0.02 eV on average (0.8% of the first layer's HSE06 gap).", "notes": ["The clean stack has this site as it stands, so the formation energies are only those of charging or reshaping it.", "None of the other charges that were tried gave HSE06 a deep level in that range. This cell can't show a shallow level.", "The defect may have further levels in its own layer's wider gap, since a charge whose orbital lies in the bands of amorphous InGaZnO₄ can't be kept on it here."], "conventions": "Edges, levels and orbitals count from each functional's own valence edge of amorphous InGaZnO₄, where that layer comes nearest to the defect. A formation energy has the Fermi level there. Atoms keep their numbers in the clean stack. The near atoms' places count from the defect's centre, with z across the layers. Each is at its periodic image nearest that, so a bond may cross the cell's edge. An IAO charge is an atom's charge in our DFT code's intrinsic atomic orbitals.", "the_site_in_the_clean_stack_in_HSE06": {"atoms": [{"atom": "Si153", "bonds_angstrom": ["O 1.616", "O 1.646", "O 1.647", "O 1.674"], "bond_angles_degrees": [103.6, 103.8, 108.2, 108.8, 113.1, 119.4], "iao_charge": 1.78}]}, "band_edges_eV": {"HSE06": {"amorphous InGaZnO₄": {"valence": 0.0, "conduction": 2.62}, "amorphous SiO₂": {"valence": -1.13, "conduction": 6.34}}, "HISS": {"amorphous InGaZnO₄": {"valence": 0.0, "conduction": 3.55}, "amorphous SiO₂": {"valence": -1.29, "conduction": 7.25}}, "TASK": {"amorphous InGaZnO₄": {"valence": 0.0, "conduction": 2.47}, "amorphous SiO₂": {"valence": -1.35, "conduction": 7.15}}, "r²SCAN": {"amorphous InGaZnO₄": {"valence": 0.0, "conduction": 1.51}, "amorphous SiO₂": {"valence": -1.14, "conduction": 5.23}}}, "lowest held charges as the Fermi level rises through the gap of amorphous InGaZnO₄": {"HSE06": ["0"], "HISS": ["0"], "TASK": ["0"], "r²SCAN": ["0"]}, "charge_states": [{"charge": "0", "formation_energy_eV": {"HSE06": 0.0, "HISS": 0.0, "r²SCAN": 0.0}, "in_HSE06": {"net_spin_moment_mu_B": 0, "atoms": [{"atom": "Si153", "bonds_angstrom": {"O213": 1.616, "O94": 1.646, "O118": 1.647, "O103": 1.674}, "bond_angles_degrees": [103.6, 103.8, 108.2, 108.9, 113.1, 119.3], "iao_charge": 1.78, "iao_charge_in_the_clean_stack": 1.78}], "largest_move_of_a_host_atom_angstrom": {"within 5 Å": 0.0, "beyond": 0.0}, "included_correction_for_periodic_images_eV": 0.0, "near_atoms_angstrom": {"Si153": [0.0, 0.0, 0.0], "O213": [-1.01, -0.03, 1.26], "O94": [-0.34, -1.4, -0.8], "O118": [-0.19, 1.44, -0.78], "O103": [1.61, -0.17, 0.44], "Si170": [-0.41, -2.9, -0.17], "Si152": [-0.92, 2.88, -0.45], "In29": [-1.26, 1.52, 2.64], "O222": [-0.99, 3.01, 1.17], "Ga8": [3.11, 0.67, 1.16], "O180": [1.14, -3.2, 0.31], "O198": [-1.61, -3.0, 0.97], "In34": [3.03, -2.04, -0.25], "Zn51": [1.45, -1.11, 3.19], "Ga6": [-2.23, -1.77, 2.37], "O210": [2.95, -1.14, -2.05], "O122": [0.34, 0.45, 3.8]}}, "change of HSE06's formation energy in a cell of twice the area, eV": 0.0}], "charges_tried_and_not_held": {"HSE06": {"−1": "an electron lay in the stack's own empty states, wholly or in part"}, "r²SCAN": {"−1": "an electron lay in the stack's own empty states, wholly or in part"}}, "run_times": ["r²SCAN relaxation in our DFT code (245 atoms): 102 s on 16 vCPUs (AMD EPYC).", "search of the defect's forms with the learned potential PET-MAD, 2 runs (245 atoms): 189 to 309 s each on 16 vCPUs (AMD EPYC).", "r²SCAN single point with a search for lower states in our DFT code (245 atoms): 126 s on 16 vCPUs (AMD EPYC).", "r²SCAN rough single points on the proposed forms in our DFT code (245 atoms): 100 s on 16 vCPUs (AMD EPYC 9755).", "r²SCAN relaxation in our DFT code, 3 runs (245 atoms): 10 to 19 s each on one H100.", "relaxations with a learned potential, and not DFT, 2 runs (245 atoms): 7 to 12 s each on one shared H100.", "r²SCAN single point with a search for lower states in our DFT code (245 atoms): 12 s on one H100.", "HSE06 relaxation in our DFT code (245 atoms): 22 s on one H200.", "HSE06 single point with a search for lower states in our DFT code (245 atoms): 39 s on one H200.", "HSE06 relaxation in our DFT code, 4 runs (245 to 490 atoms): 15 to 33 s each on one H100.", "HSE06 single point with a search for lower states in our DFT code (245 atoms): 36 s on one H100.", "HISS single point with a search for lower states in our DFT code (245 atoms): 53 s on one H100.", "HISS single point with a search for lower states in our DFT code (245 atoms): 61 s on one H200.", "TASK single point with a search for lower states in our DFT code (245 atoms): 12 s on one H100.", "TASK single point with a search for lower states in our DFT code (245 atoms): 119 s on 16 vCPUs (AMD EPYC)."]}